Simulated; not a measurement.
{"formula": "Ca6Si2N", "space_group": "Fm-3m", "property": "magnetic ground state among collinear orders", "method": {"name": "r²SCAN", "program": "dft", "known_error": "On insulators without a U in our tests, it told rightly whether a magnet has a net moment or is an antiferromagnet in 124 of 135, missed measured ordered moments by 0.4 μB on average, and gave an order to 9 of 22 that really have none. Its competing phases and elements may have used any of our builds. Put on one zero, their energies agreed within 0.13 meV per atom in nine of ten, but about one magnetic run in fifty ended in another state."}, "notes": ["The moments are spins alone, and a site's is that within a sphere whose radius is about 0.4 of its atom's shortest bond."], "caution": "Some of these results are doubtful; see the notes after them.", "structure": {"cell": {"a": 9.601}, "sites": [["Ca", "24e", 0.2413, 0, 0], ["Si", "8c", 0.25, 0.25, 0.25], ["N", "4a", 0, 0, 0]], "relaxed_in": "r²SCAN", "starting_structure": "a calculated one from the Alexandria database"}, "values": {"magnetic_order": "antiferromagnetic", "kind_of_order_is_decided_in_this_method": true, "net_moment_μB_per_formula_unit": 0.0, "site_moments_μB": {"Ca": [0.02, -0.02], "Si": [0.02, -0.02]}, "list_of_orders": [{"order": "the ground state's order (spins opposed in half of the Ca–Ca pairs at 3.28 Å and all at 4.63 Å)", "energy_meV_per_magnetic_atom": -1.3}, {"order": "parallel spins", "energy_meV_per_magnetic_atom": 0}, {"order": "spins opposed in 2/3 of the Ca–Ca pairs at 3.28 Å and none at 4.63 Å", "energy_meV_per_magnetic_atom": 0.3}]}, "ground_state": {"method": "r²SCAN", "program": "dft", "energy_above_hull_meV_per_atom": 25}, "notes_on_the_results": {"notes": ["By their coarse meshes of k-points, the list's energies can be several meV off.", "Spins are opposed in half of the Ca–Ca pairs at 3.28 Å and in 1/4 of the Ca–Si pairs at 3.40 Å. Each spin is spread over several atoms or lies between them. The spin density's absolute value adds up to 0.96 μB per formula unit, and the moments within atomic spheres, without their signs, to 0.15. The state that counts as parallel spins has a net moment of 1.00 μB per formula unit.", "This is the lowest state found from nine collinear starts. The list's distances and energies, per Ca or Si atom, are from rougher runs with fewer k-points, on the structure relaxed from parallel spins. With the full k-points, and relaxed only where that promised a gain, this state lies 0.4 meV per Ca or Si atom below parallel spins. Relaxing this order promised next to no gain, so its structure is the one to which the parallel start relaxed. Most of the moment lies outside the spheres of the atoms that count as magnetic, so these energies aren't couplings between those atoms' spins. The list leaves out the starts that lost their opposed spins, or that were compared only on other k-points. On the structure relaxed from parallel spins, this order lies 0.4 meV per Ca or Si atom below them with the full k-points, and 0.3 below them with a finer mesh."]}}